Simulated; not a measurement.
{"formula": "CsHSO4", "space_group": "P2_1/c", "property": "spin–orbit splittings at the band edges", "method": {"name": "r²SCAN with spin–orbit coupling", "program": "dft", "known_error": "In our tests on 11 semiconductors with no atom heavier than tellurium, r²SCAN's split-off energies were typically 5% under the measured ones (in Carrier and Wei, arXiv:cond-mat/0403409), while its gaps are usually too narrow, and its spin splittings have had only one test against measurement (Sakano et al., arXiv:1205.3005)."}, "notes": ["The bands, and so the gap, were made self-consistent with spin–orbit coupling, with no atom moved.", "The crystal has an inversion, which with time reversal keeps every level twofold, so no band's spins are split.", "Coordinates of k are in the reciprocal axes of the conventional cell.", "The remaining notes are on the crystal's structure and ground state.", "The gap in r²SCAN is typically 20 to 30% too narrow, by our tests."], "values": {"r²SCAN_gap_without_the_coupling_eV": 6.35, "r²SCAN_gap_with_the_coupling_eV": 6.35, "valence_top_at": "near k = (0.17, 0, 0)", "conduction_bottom_at": "Γ", "valence_spin_splitting_meV": 0, "valence_spin_splitting_coefficient_α_eV_Å": 0, "conduction_spin_splitting_meV": 0, "conduction_spin_splitting_coefficient_α_eV_Å": 0}, "structure": {"cell": {"a": 8.195, "b": 5.792, "c": 11.084, "beta": 119.07}, "sites": [["Cs", "4e", 0.2143, 0.2417, 0.3464], ["H", "4e", 0.5335, 0.0096, 0.7832], ["S", "4e", 0.2555, 0.7336, 0.1019], ["O", "4e", 0.1083, 0.7376, 0.96], ["O", "4e", 0.1965, 0.7463, 0.206], ["O", "4e", 0.3717, 0.5388, 0.6167], ["O", "4e", 0.3869, 0.5397, 0.1292]], "relaxed_in": "r²SCAN", "starting_structure": "a measured one from the Crystallography Open Database"}, "ground_state": {"method": "r²SCAN", "program": "dft", "energy_above_hull_meV_per_atom": 0, "magnetic_order": "none"}, "notes_on_the_results": {"notes": ["Without the coupling, neither edge is a threefold level that lies clear of the other bands, so no split-off energy is given."]}, "run_times": {"this_property": ["r²SCAN+SOC single point with band energies (28 atoms, 24 k-points, with a search for the band edges over many further k-points): 19 s on 16 vCPUs (AMD EPYC)."]}}